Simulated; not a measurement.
{"formula": "Ba3P3O10Cl", "space_group": "Pca2_1", "property": "relaxed structure and ground state", "method": {"name": "r²SCAN+D3", "program": "dft", "in_general": "The crystal is relaxed with density functional theory in a plane-wave PAW code, using r²SCAN+D3, with spin. That is r²SCAN, a meta-GGA functional, with the D3(BJ) correction for dispersion forces. DFT starts from a learned potential's guess (PET-MAD or PET-OMat) where that lies near the starting structure, and from the starting structure too where the guess goes far. A few collinear magnetic orders are tried wherever a moment survives, and the relaxation keeps the starting symmetry unless such an order lowers it. All this is at 0 K, for perfectly ordered crystals, without zero-point energy, spin–orbit coupling or a Hubbard U. D3 adds an attraction between pairs of atoms, whose strength goes by their elements and their numbers of neighbours. It is used with Becke–Johnson damping and without its three-body term. D4 has one, but its pair terms differ too, since they depend on charges and have other fitted numbers. In the binding between layers, chains or molecules, that difference outweighed the triples in about half of 38 crystals that we compared. For some elements the pairs' strength can change abruptly with the number of neighbours, which put steps of up to 75 meV per atom in the energies of their measured crystals as we scaled the cells. Such steps turned up with Cr, Mn, Fe, Co, Ni, Ge, Mo, Tc, Ru, Pd, In, Sn, W, Re, Tl and Pb, though seldom with some of them."}, "structure": {"cell": {"a": 14.186, "b": 5.574, "c": 14.14}, "sites": [["Ba", "4a", 0.0578, 0.0138, 0], ["Ba", "4a", 0.183, 0.5014, 0.4255], ["Ba", "4a", 0.2027, 0.9977, 0.7125], ["P", "4a", 0.0325, 0.5001, 0.6534], ["P", "4a", 0.0839, 0.5144, 0.8608], ["P", "4a", 0.1801, 0.4906, 0.1297], ["O", "4a", 0.0089, 0.5173, 0.9368], ["O", "4a", 0.0245, 0.5407, 0.7637], ["O", "4a", 0.0481, 0.24, 0.6318], ["O", "4a", 0.0694, 0.4092, 0.1248], ["O", "4a", 0.0986, 0.6774, 0.6088], ["O", "4a", 0.1386, 0.2805, 0.8577], ["O", "4a", 0.148, 0.733, 0.8656], ["O", "4a", 0.1872, 0.7357, 0.084], ["O", "4a", 0.2115, 0.4868, 0.2315], ["O", "4a", 0.223, 0.289, 0.0709], ["Cl", "4a", 0.118, 0.9975, 0.3568]], "relaxed_in": "r²SCAN+D3", "starting_structure": "a measured one from the Crystallography Open Database", "before_relaxation": {"space_group": "Pca2_1", "cell": {"a": 14.277, "b": 5.597, "c": 14.159}, "sites": [["Ba", "4a", 0.0577, 0.0127, 0], ["Ba", "4a", 0.1829, 0.4991, 0.4269], ["Ba", "4a", 0.2027, 0.9973, 0.7132], ["P", "4a", 0.0349, 0.5034, 0.6515], ["P", "4a", 0.0852, 0.5137, 0.8594], ["P", "4a", 0.1774, 0.4913, 0.1316], ["O", "4a", 0.0082, 0.5182, 0.9326], ["O", "4a", 0.0298, 0.5447, 0.7604], ["O", "4a", 0.0508, 0.2467, 0.6299], ["O", "4a", 0.0676, 0.4099, 0.1254], ["O", "4a", 0.098, 0.6797, 0.605], ["O", "4a", 0.1385, 0.2804, 0.8571], ["O", "4a", 0.1481, 0.7301, 0.8671], ["O", "4a", 0.1841, 0.7352, 0.0879], ["O", "4a", 0.208, 0.4827, 0.2329], ["O", "4a", 0.2205, 0.2921, 0.0728], ["Cl", "4a", 0.1205, 0.9963, 0.3612]]}}, "values": {"volume_Å3_per_atom": 16.44, "density_g_per_cm3": 4.16, "formation_energy_eV_per_atom": -2.984, "band_gap_eV": 6.09, "least_direct_gap_eV": 6.09, "magnetic_order": "none"}, "measured": ["Measured at an unlisted temperature: a = 14.277 Å, b = 5.597 Å and c = 14.159 Å (Yu et al., Journal of the American Chemical Society, 2013; COD 4120694). The relaxed volume is 1.2% smaller. In the measured cell, the relaxed fractional coordinates put every atom within 0.10 Å of its measured place."], "notes_on_the_results": {"notes": ["Relaxed Ba₃P₃O₁₀Cl: space group Pca2_1, 68 atoms in the primitive cell, 16.44 Å³ per atom, 4.16 g/cm³", "Neighbours: Ba1 has 9 O at 2.68 to 3.20 Å and 1 Cl at 3.21 Å [1 more O at 3.81 Å]. Ba2 has 7 O at 2.72 to 3.18 Å and 2 Cl at 3.07 and 3.11 Å [2 more O at 3.74 to 3.78 Å]. Ba3 has 8 O at 2.73 to 3.11 Å and 1 Cl at 3.26 Å [1 more O at 3.66 Å]. P1, P2 and P3 have 4 O at 1.50 to 1.64 Å. O1, O5, O6, O9 and O10 have 1 P at 1.50 to 1.52 Å and 3 Ba at 2.72 to 3.20 Å. O2 has 2 P at 1.58 and 1.62 Å (142° apart). O3 has 1 P at 1.50 Å and 2 Ba at 2.78 and 2.82 Å. O4 has 2 P at 1.58 and 1.64 Å (141° apart) and 1 Ba at 2.83 Å. O7 has 1 P at 1.52 Å and 3 Ba (1 at 2.73, 1 at 2.77 and 1 at 2.85 Å). O8 has 1 P at 1.51 Å and 3 Ba (1 at 2.68, 1 at 2.81 and 1 at 3.18 Å). Cl has 4 Ba at 3.07 to 3.26 Å. The shortest Ba–P distance is 3.42 Å.", "Formation energy: −2.984 eV per atom, from bcc Ba (space group Im-3m), black P (space group Cmce; measured enthalpies usually start from red P or else from white P, which lies higher), O₂ molecules and Cl₂ molecules.", "Magnetism: no moments survive from a start with parallel spins.", "Band gap (r²SCAN+D3): 6.09 eV, direct, at Γ."]}, "run_times": {"this_calculation": ["The learned potential PET-MAD, first guess at the structure, which DFT may not use (68 atoms): 23 s on 4 vCPUs (Intel Xeon).", "r²SCAN+D3 single point, 2 runs (68 atoms): 51 s (32 k-points) and 1.7 min (8 k-points, spin-polarised) on 16 vCPUs.", "r²SCAN+D3 relaxation (68 atoms, 8 k-points, 6 steps): 62 s on 16 vCPUs (AMD EPYC).", "r²SCAN+D3 single point with band energies, 2 runs (68 atoms, 8 k-points): 54 s (bands at 19 k-points) and 69 s (bands at 4 k-points) on 16 vCPUs (Intel Xeon).", "s-dftd3, D3 dispersion energies at several volumes (68 atoms): 1 s on 4 vCPUs (AMD EPYC).", "Together these used 91 vCPU-minutes."]}}